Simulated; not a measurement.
{"formula": "CaCuP", "space_group": "P6_3/mmc", "property": "Seebeck coefficient against doping and temperature", "of": {"carriers": "holes"}, "method": {"name": "Boltzmann equation at a constant relaxation time, on r²SCAN's bands with spin–orbit coupling", "program": "The DFT code and BoltzTraP2 26.3.1", "known_error": "In our tests on six undoped semimetals at 300 K, it had the wrong sign in four, and missed the measured coefficients by 9 to 177 μV/K. In later tests with the DFT code on ScAs and WSi₂, whose bands overlap by over 1 eV, it had the right signs, and missed their small coefficients by up to 7 μV/K. In our tests on 18 doped crystals with gaps under 1 eV in r²SCAN, it missed 76 measured coefficients by 24 μV/K in the median, and nine in ten by under 100."}, "notes": ["BoltzTraP2 interpolated the bands from 219 k-points that symmetry leaves distinct, and misses further points near the edges by about 2 meV.", "Each mass is that of one parabolic band with as many holes and the same conductivity or Seebeck coefficient. Those are of the holes alone, and count the undoped crystal's own among them.", "The values without an axis are for grains of all orientations side by side.", "While one sign of carrier conducts, the coefficient depends on how the relaxation time changes with energy, and not on its length. The second set of values has scattering in proportion to the density of states, which in doped crystals missed measurements by more, nearly always falling short, and sometimes had the wrong sign. Among undoped semimetals it had the measured sign in CoSi, NbP, NbAs, TaAs and ScAs, but on r²SCAN's bands not in Fe₂VAl.", "Doping only moves the Fermi level in the static crystal's bands, which is crude at 10²¹ per cm³. Phonon drag and polarons are left out, and whether the crystal can be so doped or so heated isn't calculated."], "caution": "Some of these results are doubtful; see the notes after them.", "values": {"net_doping_per_cm3": [1e+18, 1e+19, 1e+20, 1e+21], "seebeck_coefficient_microvolt_per_K": {"300 K": [15, 27, 60, null], "600 K": [22, 28, 70, null], "900 K": [24, 28, 57, null]}, "seebeck_coefficient_with_scattering_by_density_of_states_microvolt_per_K": {"300 K": [84, 78, 32, null], "600 K": [79, 77, 56, null], "900 K": [74, 73, 61, null]}, "seebeck_coefficient_by_axis_microvolt_per_K": {"a": {"300 K": [32, 42, 61, null], "600 K": [43, 48, 78, null], "900 K": [49, 51, 73, null]}, "c": {"300 K": [-104, -84, 50, null], "600 K": [-124, -114, -11, null], "900 K": [-145, -141, -85, null]}}, "conductivity_over_relaxation_time_1e18_per_ohm_m_s": {"300 K": [5.1, 5.2, 11, null], "600 K": [11, 11, 14, null], "900 K": [18, 18, 20, null]}, "conductivity_over_relaxation_time_by_axis_1e18_per_ohm_m_s": {"a": {"300 K": [6.6, 6.9, 15, null], "600 K": [14, 15, 19, null], "900 K": [23, 24, 27, null]}, "c": {"300 K": [1.9, 1.8, 2.7, null], "600 K": [4.0, 4.0, 3.7, null], "900 K": [6.7, 6.6, 6.0, null]}}, "undoped_seebeck_coefficient_microvolt_per_K": {"300 K": 13, "600 K": 21, "900 K": 24}, "undoped_seebeck_coefficient_with_scattering_by_density_of_states_microvolt_per_K": {"300 K": 84, "600 K": 79, "900 K": 74}, "undoped_seebeck_coefficient_by_axis_microvolt_per_K": {"a": {"300 K": 30, "600 K": 42, "900 K": 48}, "c": {"300 K": -106, "600 K": -125, "900 K": -146}}, "undoped_conductivity_over_relaxation_time_1e18_per_ohm_m_s": {"300 K": 5.0, "600 K": 11, "900 K": 18}, "undoped_conductivity_over_relaxation_time_by_axis_1e18_per_ohm_m_s": {"a": {"300 K": 6.6, "600 K": 14, "900 K": 23}, "c": {"300 K": 1.9, "600 K": 4.0, "900 K": 6.7}}, "undoped_carriers_of_each_sign_per_cm3": {"300 K": 3.3e+19, "600 K": 7.7e+19, "900 K": 1.4e+20}, "fermi_level_below_the_valence_band_top_eV": {"300 K": [0.09, 0.1, 0.19, null], "600 K": [0.14, 0.14, 0.2, null], "900 K": [0.18, 0.19, 0.22, null]}, "conductivity_mass_in_electron_masses": {"300 K": [0.24, 0.24, 0.26, null], "600 K": [0.26, 0.26, 0.27, null], "900 K": [0.29, 0.29, 0.3, null]}, "seebeck_mass_in_electron_masses": {"300 K": [0.43, 0.44, 0.46, null], "600 K": [0.46, 0.47, 0.48, null], "900 K": [0.49, 0.49, 0.5, null]}, "highest_power_factor_over_relaxation_time_1e10_W_per_m_K2_s": {"300 K": 4.0, "600 K": 12, "900 K": 21}, "doping_at_that_power_factor_per_cm3": {"300 K": 1e+20, "600 K": 3e+20, "900 K": 9e+20}, "seebeck_coefficient_at_that_power_factor_microvolt_per_K": {"300 K": 58, "600 K": 67, "900 K": 59}, "overlap_of_these_bands_eV": 0.07}, "structure": {"cell": {"a": 4.01, "c": 7.895}, "sites": [["Ca", "2a", 0, 0, 0], ["Cu", "2c", "1/3", "2/3", 0.25], ["P", "2d", "1/3", "2/3", 0.75]], "relaxed_in": "r²SCAN", "starting_structure": "a calculated one from the Materials Project"}, "ground_state": {"method": "r²SCAN", "program": "dft", "energy_above_hull_meV_per_atom": 0, "magnetic_order": "none"}, "notes_on_the_results": {"notes": ["The undoped crystal's own electrons and holes change the coefficient by 10 μV/K or more up to 10¹⁹ per cm³ at 300 K, up to 10²⁰ at 600 K and up to 10²⁰ at 900 K, and the second set's often at heavier doping and lower temperature too. Those values hang on the overlap, and on giving electrons and holes the same relaxation time. r²SCAN can close a real gap. HSE06 gives these bands a gap of 0.40 eV.", "The bands have an overlap of 0.07 eV, against a gap or overlap of under 0.05 eV without spin–orbit coupling. A narrow gap or an overlap can change much with the method, and these results with it.", "Within 0.3 eV of their top, the valence bands have maxima at Γ (one valley) and at Γ (one valley, 0.03 eV lower).", "If the real crystal has a gap, even HSE06 may leave it too narrow or closed, since the structure was relaxed without one, which can move the bonds that set it.", "The undoped values hang on the overlap, and the coefficient above all on the assumption that electrons and holes have the same relaxation time.", "A null Seebeck coefficient at one doping is where the Fermi level would lie over 0.5 eV beyond the overlap, which wasn't calculated.", "The highest power factor is sought among the dopings of 10¹⁷ to 10²¹ per cm³ that give the coefficient the carriers' own sign, and leave the Fermi level within 0.5 eV of the overlap. At 900 K it is still rising at one of those limits. At 300, 600 and 900 K its coefficient is under 100 μV/K in size, so the carriers' own conduction of heat would leave a poor thermoelectric.", "The remaining notes are on the crystal's structure and ground state.", "The ground state's bands, in r²SCAN, touch or overlap only slightly, and that functional can close a real gap."]}, "run_times": {"this_property": ["r²SCAN+SOC single point with band energies, 4 runs (6 atoms, 600 k-points): from 8 s (bands at 9 k-points) to 19 s (bands at 110 k-points) on 16 vCPUs (AMD EPYC), summing to 49 s.", "BoltzTraP2, band interpolation and Boltzmann transport (6 atoms, 6 bands, 219 irreducible k-points): 23 s on 4 vCPUs (AMD EPYC).", "BoltzTraP2, band interpolation and search for valleys (6 atoms, 6 bands, 219 irreducible k-points): 19 s on 4 vCPUs (AMD EPYC).", "Together these used 16 vCPU-minutes."]}}